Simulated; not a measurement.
{"formula": "BaSrO2", "space_group": "R-3m", "property": "band gap under pressure", "method": {"name": "r²SCAN, from cells of slightly less and more volume with the shape and atoms relaxed, at 0 K", "program": "dft", "known_error": "In our tests of r²SCAN on nine mostly stiff crystals without moments, the gap's dE/d ln V was on average 1.0 eV from the measured one and its dE/dP 7 meV per GPa, though a soft crystal's error per GPa can be many times that."}, "notes": ["The remaining notes are on the crystal's structure and ground state.", "The gap in r²SCAN is typically 20 to 30% too narrow, by our tests."], "caution": "The crystal's structure or ground state is in some doubt; see the notes after the results.", "structure": {"cell": {"a": 3.775, "c": 18.621}, "sites": [["Ba", "3a", 0, 0, 0], ["Sr", "3b", 0, 0, 0.5], ["O", "6c", 0, 0, 0.2448]], "relaxed_in": "r²SCAN", "starting_structure": "a calculated one from the Materials Project"}, "values": {"gap_slope_with_pressure_meV_per_GPa": -21.9, "gap_slope_with_log_volume_eV": 1.82, "least_direct_gap_slope_with_log_volume_eV": 1.82, "hydrostatic_bulk_modulus_GPa": 83.4}, "ground_state": {"method": "r²SCAN", "program": "dft", "energy_above_hull_meV_per_atom": 23, "band_gap_eV": 3.03, "magnetic_order": "none"}, "notes_on_the_results": {"notes": ["With 2% less and more volume (steps of 0.02 in ln V), and the shape and atoms relaxed, the pressure changes by +1.74 and −1.59 GPa, which is a bulk modulus of 83.4 GPa. Each 1% of volume changes a by 0.35% and c by 0.31%.", "The r²SCAN gap changes by −39 meV when squeezed and by +34 meV when stretched, so dE/d ln V is 1.82 eV and dE/dP is −21.9 meV per GPa.", "The gap stays direct, so the least direct gap has nearly the same slope.", "The remaining notes are on the crystal's structure and ground state.", "Learned potentials relaxed some other structures of this formula and put them higher, and DFT didn't calculate them, so one may still be lower."]}, "run_times": {"this_property": ["r²SCAN relaxation in a fixed cell, 5 runs (4 atoms, 500 k-points): from 5 s (1 step) to 10 s (3 steps) on 4 vCPUs (AMD EPYC), summing to 40 s.", "r²SCAN single point with band energies, 3 runs (4 atoms, 108 k-points, bands at 35 k-points): 5 s each on 4 vCPUs (AMD EPYC), summing to 15 s.", "Together these used 3.7 vCPU-minutes."]}}